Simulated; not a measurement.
{"formula": "C4O8N8Cl4", "space_group": "P2_1/c", "property": "orbital make-up of the electronic states", "method": {"name": "r²SCAN+rVV10, with Löwdin's projections of the states", "program": "our DFT code", "known_error": "In our tests on 61 crystals, our DFT code and VASP agreed within 0.05 eV on a centre and 1 point on a share nine times in ten, but another choice of orbitals often changes a share by 10 to 60% of itself, and typically moves a centre by 0.1 eV, or by 0.3 for an early metal's d and 0.7 for a metal's p."}, "notes": ["Our DFT code projects the states on free atoms' orbitals, made orthogonal by Löwdin's method, and our own script averages over energy, so counts and shares are approximate.", "A shell's centre is the mean energy of the middle 80% of its filled states, over all its element's atoms, and its marks are the means around their 10% and 90% points. Its count includes its share of the bonds, so a formally empty shell has one too.", "Energies are from the valence-band top, and states are counted down to −12 eV. A shell may have gaps between its marks, so its centre is a mean and needn't be a level. Weight in a distant band can pull a mark far out, and the centre too.", "The shares of the highest filled and the lowest empty state are means over any states that are degenerate with them. Those within 0.3 eV can differ, since a flatter band nearby can outweigh that state.", "The rest of the states lies in shells that aren't named, such as most elements' outer s, or in no orbital, as between the atoms."], "caution": "Some of these results are doubtful; see the notes after them.", "values": {"filled_shells": {"C 2p": {"electrons_per_atom": 2.0, "centre_eV": -6.25, "lower_mark_eV": -10.5, "upper_mark_eV": -1.5}, "O 2p": {"electrons_per_atom": 4.3, "centre_eV": -3.86, "lower_mark_eV": -8.5, "upper_mark_eV": -1.5}, "N 2p": {"electrons_per_atom": 2.5, "centre_eV": -5.88, "lower_mark_eV": -9.1, "upper_mark_eV": -1.0}, "Cl 3p": {"electrons_per_atom": 4.8, "centre_eV": -2.99, "lower_mark_eV": -7.1, "upper_mark_eV": -0.9}}, "shares_within_0.3_eV_of_the_valence_band_top_percent": {"N 2p": 49, "Cl 3p": 26, "C 2p": 6, "O 2p": 4, "the rest": 15}, "shares_within_0.3_eV_of_the_conduction_band_bottom_percent": {"N 2p": 80, "Cl 3p": 10, "C 2p": 7, "O 2p": 1, "the rest": 2}, "shares_of_the_highest_filled_state_percent": {"N 2p": 47, "Cl 3p": 28, "C 2p": 6, "O 2p": 5, "the rest": 15}, "shares_of_the_lowest_empty_state_percent": {"N 2p": 81, "Cl 3p": 10, "C 2p": 7, "the rest": 2}}, "structure": {"cell": {"a": 7.729, "b": 7.004, "c": 13.313, "beta": 113.41}, "sites": [["C", "4e", 0.0307, 0.1991, 0.0842], ["C", "4e", 0.167, 0.7394, 0.4241], ["O", "4e", 0.1526, 0.0757, 0.4142], ["O", "4e", 0.1777, 0.5721, 0.7772], ["O", "4e", 0.2351, 0.6897, 0.1095], ["O", "4e", 0.4698, 0.6996, 0.0585], ["N", "4e", 0.0709, 0.0477, 0.0293], ["N", "4e", 0.1585, 0.1929, 0.6515], ["N", "4e", 0.166, 0.5643, 0.8646], ["N", "4e", 0.3055, 0.7141, 0.0441], ["Cl", "4e", 0.2543, 0.5591, 0.3702], ["Cl", "4e", 0.3836, 0.2629, 0.1723]], "relaxed_in": "r²SCAN+rVV10", "starting_structure": "a measured one from the Crystallography Open Database"}, "ground_state": {"method": "r²SCAN+rVV10", "program": "our DFT code", "energy_above_hull_meV_per_atom": 821, "magnetic_order": "none"}, "notes_on_the_results": {"notes": ["What a shell has below the lowest energy that is counted, as in the 2s bands of N, O and F, is left out, so its count can be short. That limit may run through a band here, so the marks and centres of C 2p may depend on it.", "The remaining notes are on the crystal's structure and ground state.", "In our tests on crystals of molecules, so narrow a gap in r²SCAN+rVV10 was typically 25 to 40% narrower than HSE06's, which may itself be too narrow."]}, "run_times": {"this_property": ["Our DFT code, r²SCAN+rVV10 single point with density of states (48 atoms, 48 k-points, 320-point k-mesh for the density of states): 2.9 min on 16 vCPUs (Intel Xeon)."]}}